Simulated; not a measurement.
{"formula": "YBiS", "space_group": "P4/nmm", "property": "electric field gradients and quadrupole couplings", "method": {"name": "r²SCAN+rVV10", "program": "dft", "known_error": "In our tests on 74 crystals, 83 quadrupole couplings of various elements lay typically 10% from the measured ones, and within 25% four times in five, though small ones can be far off."}, "notes": ["The gradients are for atoms at rest. Vzz is the tensor's principal value of largest size. A coupling is the size of eQVzz/h, for the isotope's tabulated quadrupole moment Q (Stone, IAEA, INDC(NDS)-0833, 2021, and for Bi arXiv:2503.19488). The gradients are calculated with harder PAW data than usual, which can change the gradients at elements other than Bi by about a tenth.", "Spin–orbit coupling is left out, which can move the gradients at and beside Bi. In our tests it moved some heavy elements' by next to nothing, and Bi's in Bi₂Se₃ by over half."], "caution": "Some of these results are doubtful; see the notes after them.", "values": {"sites": {"Y": {"Vzz_1e21_V_per_m2": 2.89, "asymmetry": 0.0}, "Bi": {"Vzz_1e21_V_per_m2": -76.3, "asymmetry": 0.0, "Vzz_axis": "along c", "isotope": "209Bi", "quadrupole_coupling_size_MHz": 779, "highest_NQR_line_MHz": 130}, "S": {"Vzz_1e21_V_per_m2": 1.38, "asymmetry": 0.0, "isotope": "33S", "quadrupole_coupling_size_MHz": 2.32, "highest_NQR_line_MHz": 1.16}}}, "structure": {"origin_choice": 2, "cell": {"a": 4.685, "c": 7.856}, "sites": [["Y", "2c", 0.25, 0.25, 0.3334], ["Bi", "2a", 0.75, 0.25, 0], ["S", "2b", 0.75, 0.25, 0.5]], "relaxed_in": "r²SCAN+rVV10", "starting_structure": "a calculated one from the Alexandria database"}, "ground_state": {"method": "r²SCAN+rVV10", "program": "dft", "energy_above_hull_meV_per_atom": 122, "magnetic_order": "none"}, "notes_on_the_results": {"notes": ["By Löwdin's projections, Bi's p orbital along the axis of Vzz holds 1.41 electrons, and the two across it 1.00 each on average. These counts move charge from anions to cations, so they compare only between sites with like neighbours, and to about 0.03 electron. In our tests such counts followed large changes of a gradient, but not always those of about 10%.", "At Y and S, a coarser mesh of k-points may change the gradient by up to a quarter, or by 0.04 × 10²¹ V/m² where it is small."]}, "run_times": {"this_property": ["r²SCAN+rVV10 single point with electric field gradients (6 atoms, 2,268 k-points, 800 eV cutoff): 23 s on 16 vCPUs (AMD EPYC).", "r²SCAN+rVV10 single point with electric field gradients (6 atoms, 1,152 k-points, 800 eV cutoff): 35 s on 4 vCPUs (AMD EPYC).", "r²SCAN+rVV10 single point (6 atoms, 512 k-points): 13 s on 4 vCPUs (AMD EPYC).", "Together these used 9.3 vCPU-minutes."]}}